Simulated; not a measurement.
{"property": "the formation energy and dipole of a step, from a vicinal face", "crystal": "TiN, in the rock salt structure", "terrace": "Ti-ended (111)", "step": "the A step (close-packed, with a square microfacet)", "vicinal_face": "(112)", "PBEsol_sizes_ang": {"terraces' width": 6.88, "step's period": 2.98, "step's height": 2.43}, "series": ["The A step (close-packed, with a square microfacet) on Ti-ended TiN(111), by the terraces' width", "The A step (close-packed, with a square microfacet) between metal-ended (111) terraces, on the (112) faces of rock salt crystals, by the crystal"], "method": "Plane-wave PAW DFT in VASP 6.6.1, in r²SCAN+rVV10, PBEsol, RPBE and LDA, with the datasets N and Ti_pv (made for PBE), a cutoff of 500 eV and 0.3 eV of first-order Methfessel–Paxton smearing, from which the energies are extrapolated to none. In rVV10, b is 11.95. PBEsol relaxed the atoms, keeping their symmetry, until no force passed 0.009 eV/Å, with rough real-space projectors and 36 k-points in the whole zone. Each method's energy is a single point on that structure, stretched to the method's own bulk lattice, on 176 k-points in PBEsol and as dense a mesh in the others. Each slab's energy includes a small correction for the truncation of its Ewald sum. The runs have no spin. There is no spin–orbit, zero-point or thermal term. No reconstruction was tried, though some real faces and edges have one.", "definitions": "A vicinal face is a regular staircase of terraces and steps, each one layer high. The step's energy is the face's energy less that of its terraces, for each period or length of step, so it includes the steps' interaction at this spacing. The terraces' part is read from a straight line through the energies of relaxed flat slabs of 3 to 11 layers, whose single points have 1369 k-points, at as many Ti atoms for the area projected on the terrace. That fit, and the mean that gives the terrace's work function, weight the thicker slabs more. The edge can end at different rows of atoms, and 2 such endings are given, from the lowest in PBEsol up. Each is the one that lacks fewest neighbours for its composition, of those in which each of the layer's planes ends in a whole row. Compositions that are off by 1.5 atoms or more in each period weren't tried, nor edges with a singly bonded atom. No edge with partly filled rows or swapped atoms was tried. An edge with more or less N has an energy that depends on the chemical potentials. It's given midway between the limits that the pure elements set at 0 K (with N as N₂ gas), and at each limit, though other compounds may narrow that range. This terrace's planes have each element in turn, and a layer is one of each. Its surface energy is given at the midway potentials too, where its other ending may be the lower. The dipole is the fall in the work function from the flat terrace's, times the face's area for each period of step and the vacuum's permittivity, and is positive with its positive end outward. Each slab was cut from the bulk crystal with a centre of inversion, so that its two faces are alike, and no atom is held. Lengths are in Å, and atoms are listed from the outermost in. Neighbours are those within 2.53 Å as cut. An atom's move and the mean change in its distances to them are from the slab as cut. Its d centre is the mean energy of its filled d states, relative to the Fermi level.", "known_errors": "This method missed our check against 13 measured step energies, some of which are free energies at high temperature. r²SCAN+rVV10's median error was 17% (PBEsol 11%, LDA 14%, RPBE 41%), within our mark of 20%, but only 61% of clearly different pairs came in the right order, where we asked for 80%. Its eight values on Cu, Ag, Pt and Pb were all within 20%, and two on TiN(100) within 31%. On Nb(110) it was five times the measured value, whose surface probably held oxygen. Its dipoles were 28% under the measured one on Cu(111), and 76% under on Pt(111). In PBEsol tests, steps' energies on Cu(111), Cu(100), Ru(0001), Mo(110) and Ir(111) stayed within ±1.5% in slabs 16 to 24 Å thick. Al's were up to 17% higher at 18 Å than at 24 Å with a denser k-mesh and wider smearing, and their dipoles were up to 3.5 times as large, or of the other sign. From 24 to 36 Å, four of Al's then stayed within ±3%, though their dipoles still moved by 10 to 28%. One on Ir(110) varied by ±9% from 18 to 30 Å, one on Pb(100) by ±10% from 18 to 24 Å, and one on Pb(111) by ±13% from 18 to 36 Å. On wide terraces of Cu and Ag, a k-mesh 1.7 times as dense each way moved them by 1 to 3%. Relaxing in each method moved those on Cu, Ru, Mo and TiN(100) by at most 0.5%. None of 13 steps found a lower structure when shaken in a cell twice as long.", "endings": [{"ending": "the first, in which the atom with fewest neighbours is N, with 3, and each period has 1.3 more N atoms than the crystal and its terraces would have", "step_energy_meV_per_period": {"r²SCAN+rVV10": -1041, "PBEsol": -671, "RPBE": -752, "LDA": -697}, "step_energy_meV_per_ang": {"r²SCAN+rVV10": -347.7, "PBEsol": -225.2, "RPBE": -248.4, "LDA": -235.8}, "step_energy_at_the_Ti-rich_limit_meV_per_period": {"r²SCAN+rVV10": 1686, "PBEsol": 1921, "RPBE": 1294, "LDA": 2207}, "step_energy_at_the_N-rich_limit_meV_per_period": {"r²SCAN+rVV10": -3768, "PBEsol": -3262, "RPBE": -2798, "LDA": -3601}, "changes_in_PBEsol's_energy_per_period_in_numerical_checks": {"a slab about 13 Å thick in place of 18": "-13 meV (2%)", "a k-mesh about 1.25 times as coarse each way": "-1 meV (0%)", "the two flat slabs of the nearest thicknesses in place of the line through all": "-3 meV (0%)"}, "trial_with_spin": "In r²SCAN+rVV10, on the relaxation's k-mesh and begun with 1 μB on each transition-metal atom, the thinner slab kept up to 0.38 μB on an atom, and changed in energy by -24 meV for each period of step, with its terrace and all that lies beneath.", "vicinal_face's_surface_energy_J_per_m2": {"r²SCAN+rVV10": 3.312, "PBEsol": 3.164, "RPBE": 2.427, "LDA": 3.479}, "vicinal_face's_work_function_eV": {"r²SCAN+rVV10": 4.01, "PBEsol": 3.9, "RPBE": 3.78, "LDA": 4.1}, "step_dipole_debye_per_period": {"LDA": 0.414}, "change_in_PBEsol's_dipole_on_the_thinner_slab": "-0.011 debye (2%)", "in_PBEsol": {"missing_neighbours_per_period_beyond_the_terraces'": 0.0, "fall_in_the_step's_energy_by_relaxation_meV_per_period": 1063, "slab": {"face": "(112)", "atoms": {"Ti": 20, "N": 20}, "thickness_in_the_terrace's_layers": 6.5, "cell_ang": [[2.978, 0.0, 0.0], [0.0, 7.293, 0.0], [0.0, 0.0, 28.3]], "upper_face's_atoms_that_lack_neighbours": ["N at 0.74 4.93 22.15; 3 neighbours; moved by +0.00 +0.07 -0.17; bonds -9.0%", "Ti at 0.74 1.23 22.09; 3 neighbours; moved by +0.00 +0.01 -0.23; bonds -7.1%; d centre -2.96 eV", "Ti at 2.23 5.91 21.51; 5 neighbours; moved by +0.00 -0.17 +0.05; bonds -2.2%; d centre -3.38 eV", "N at 2.23 2.37 21.48; 5 neighbours; moved by +0.00 -0.06 +0.02; bonds -2.1%"]}}}, {"ending": "the second, in which the atom with fewest neighbours is Ti, with 3, and each period has 0.33 more N atoms than the crystal and its terraces would have", "step_energy_meV_per_period": {"r²SCAN+rVV10": -443, "PBEsol": -414, "RPBE": -446, "LDA": -424}, "step_energy_meV_per_ang": {"r²SCAN+rVV10": -148.1, "PBEsol": -139.1, "RPBE": -147.5, "LDA": -143.2}, "step_energy_at_the_Ti-rich_limit_meV_per_period": {"r²SCAN+rVV10": 238, "PBEsol": 234, "RPBE": 65, "LDA": 303}, "step_energy_at_the_N-rich_limit_meV_per_period": {"r²SCAN+rVV10": -1125, "PBEsol": -1062, "RPBE": -958, "LDA": -1150}, "changes_in_PBEsol's_energy_per_period_in_numerical_checks": {"a slab about 13 Å thick in place of 18": "-12 meV (3%)", "a k-mesh about 1.25 times as coarse each way": "-1 meV (0%)", "the two flat slabs of the nearest thicknesses in place of the line through all": "+10 meV (2%)"}, "trial_with_spin": "In r²SCAN+rVV10, on the relaxation's k-mesh and begun with 1 μB on each transition-metal atom, the thinner slab kept up to 0.48 μB on an atom, and changed in energy by -35 meV for each period of step, with its terrace and all that lies beneath.", "vicinal_face's_surface_energy_J_per_m2": {"r²SCAN+rVV10": 3.748, "PBEsol": 3.353, "RPBE": 2.645, "LDA": 3.684}, "vicinal_face's_work_function_eV": {"r²SCAN+rVV10": 4.04, "PBEsol": 3.93, "RPBE": 3.75, "LDA": 4.11}, "step_dipole_debye_per_period": {"LDA": 0.409}, "change_in_PBEsol's_dipole_on_the_thinner_slab": "+0.002 debye (0%)", "in_PBEsol": {"missing_neighbours_per_period_beyond_the_terraces'": 0.0, "fall_in_the_step's_energy_by_relaxation_meV_per_period": 246, "slab": {"face": "(112)", "atoms": {"Ti": 21, "N": 19}, "thickness_in_the_terrace's_layers": 6.9, "cell_ang": [[2.978, 0.0, 0.0], [0.0, 7.293, 0.0], [0.0, 0.0, 29.2]], "upper_face's_atoms_that_lack_neighbours": ["Ti at 0.00 2.49 23.01; 3 neighbours; moved by +0.00 +0.06 -0.19; bonds -5.6%; d centre -2.71 eV", "N at 1.49 3.65 22.40; 5 neighbours; moved by +0.00 +0.00 +0.07; bonds -1.4%", "Ti at 1.49 0.03 22.23; 3 neighbours; moved by +0.00 +0.03 -0.11; bonds -4.3%; d centre -2.59 eV", "Ti at 0.00 4.77 21.43; 5 neighbours; moved by +0.00 -0.09 -0.05; bonds -0.5%; d centre -3.15 eV"]}}}], "terrace's_surface_energy_J_per_m2": {"r²SCAN+rVV10": 4.318, "PBEsol": 3.881, "RPBE": 3.144, "LDA": 4.244}, "terrace's_work_function_eV": {"r²SCAN+rVV10": 4.88, "PBEsol": 4.7, "RPBE": 4.51, "LDA": 4.83}, "crystal's_formation_energy_eV_per_formula_unit": {"r²SCAN+rVV10": -4.09, "PBEsol": -3.89, "RPBE": -3.07, "LDA": -4.36}, "bulk_lattices_ang": {"r²SCAN+rVV10": {"a": 4.235}, "PBEsol": {"a": 4.211}, "RPBE": {"a": 4.28}, "LDA": {"a": 4.181}}, "doubts": ["Some of these results are doubtful; see the notes after them."], "notes_on_the_results": {"doubts": ["Of the first ending: The single points leave forces of up to 0.42 eV/Å in r²SCAN+rVV10 and 0.36 eV/Å in RPBE, so relaxing further in those methods would change the energy more than usual. In r²SCAN+rVV10, spin lowers the thinner slab by 24 meV for each period of step, so that method's values, which are without spin, aren't of its lowest state. The other methods weren't tried with spin.", "Of the second ending: In r²SCAN+rVV10, spin lowers the thinner slab by 35 meV for each period of step, so that method's values, which are without spin, aren't of its lowest state. The other methods weren't tried with spin.", "The energy is negative in r²SCAN+rVV10, PBEsol, RPBE and LDA, by which the unreconstructed terrace may be unstable against forming steps."]}, "run_times": ["r²SCAN+rVV10 fit of a bulk lattice, in VASP, 2 runs (2 atoms): 189 to 1,588 s each on 16 vCPUs (AMD EPYC).", "PBEsol fit of a bulk lattice, in VASP, 2 runs (2 atoms): 48 to 453 s each on 16 vCPUs (AMD EPYC).", "RPBE fit of a bulk lattice, in VASP, 2 runs (2 atoms): 60 to 341 s each on 16 vCPUs (AMD EPYC).", "LDA fit of a bulk lattice, in VASP, 2 runs (2 atoms): 68 to 409 s each on 16 vCPUs (AMD EPYC).", "PBEsol relaxation of a slab, in VASP, 2 runs (40 atoms): 508 to 769 s each on 32 vCPUs (AMD EPYC, Intel Xeon).", "r²SCAN+rVV10 single point of a slab, in VASP, 2 runs (40 atoms): 1,962 to 2,680 s each on 32 vCPUs (AMD EPYC).", "PBEsol relaxation of a slab, in VASP, 11 runs (7 to 28 atoms): 96 to 1,592 s each on 16 vCPUs (AMD EPYC).", "r²SCAN+rVV10 single point of a slab, in VASP, 14 runs (7 to 28 atoms): 206 to 3,051 s each on 16 vCPUs (AMD EPYC, Intel Xeon).", "r²SCAN+rVV10 fit of a bond length, in VASP (2 atoms): 509 s on 16 vCPUs (AMD EPYC).", "PBEsol single point of a slab, in VASP, 4 runs (40 atoms): 711 to 1,678 s each on 32 vCPUs (AMD EPYC).", "PBEsol single point of a slab, in VASP, 13 runs (7 to 28 atoms): 97 to 1,315 s each on 16 vCPUs (AMD EPYC, Intel Xeon).", "PBEsol fit of a bond length, in VASP (2 atoms): 61 s on 16 vCPUs (AMD EPYC).", "RPBE single point of a slab, in VASP, 2 runs (40 atoms): 1,159 to 1,184 s each on 32 vCPUs (AMD EPYC, Intel Xeon).", "RPBE single point of a slab, in VASP, 11 runs (7 to 23 atoms): 135 to 1,173 s each on 16 vCPUs (AMD EPYC).", "RPBE fit of a bond length, in VASP (2 atoms): 78 s on 16 vCPUs (AMD EPYC).", "LDA single point of a slab, in VASP, 2 runs (40 atoms): 926 to 1,187 s each on 32 vCPUs (AMD EPYC, Intel Xeon).", "LDA single point of a slab, in VASP, 12 runs (7 to 23 atoms): 108 to 1,731 s each on 16 vCPUs (AMD EPYC, Intel Xeon).", "LDA fit of a bond length, in VASP (2 atoms): 56 s on 16 vCPUs (AMD EPYC)."]}